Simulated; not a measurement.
{"formula": "Ba2(HF2)(PF6)F2", "space_group": "P-1", "property": "relaxed structure and formation energy", "method": {"name": "r²SCAN", "program": "dft", "known_error": "On oxides and halides in our tests, it missed measured formation enthalpies by 0.07 eV per atom and volumes by 1% on average. Its competing phases and elements may have used any of our builds. Put on one zero, their energies agreed within 0.13 meV per atom in nine of ten, but about one magnetic run in fifty ended in another state."}, "notes": ["The hull is built from a list of measured and predicted phases of these elements, in the same method. Most of those were relaxed by a learned potential and then loosely by DFT, which in a few left the potential's cell as it was.", "A label such as F1 counts that element's sites, in the structure's order.", "The formation energy is relative to bcc Ba, black P (measured enthalpies usually start from red P or else from white P, which lies higher), H₂ molecules and F₂ molecules.", "Our list of phases has no other structure of this formula, so none was compared.", "The gap of a halide in r²SCAN is typically 25 to 35% too narrow, by our tests."], "structure": {"cell": {"a": 4.728, "b": 4.947, "c": 9.007, "alpha": 86.96, "beta": 77.38, "gamma": 81.25}, "sites": [["Ba", "2i", 0.3225, 0.5435, 0.3049], ["P", "1a", 0, 0, 0], ["H", "1f", 0.5, 0, 0.5], ["F", "2i", 0.0991, 0.085, 0.1494], ["F", "2i", 0.1648, 0.2344, 0.9011], ["F", "2i", 0.2059, 0.525, 0.5962], ["F", "2i", 0.2975, 0.7809, 0.9598], ["F", "2i", 0.4079, 0.0234, 0.3926]], "relaxed_in": "r²SCAN", "before_relaxation": {"source": "a calculated one from the Open Quantum Materials Database", "space_group": "P-1", "cell": {"a": 4.504, "b": 4.658, "c": 8.59, "alpha": 86.78, "beta": 75.74, "gamma": 80.79}, "sites": [["Ba", "2i", 0.3122, 0.5563, 0.2943], ["P", "1a", 0, 0, 0], ["H", "1f", 0.5, 0, 0.5], ["F", "2i", 0.0547, 0.1011, 0.166], ["F", "2i", 0.155, 0.2708, 0.9054], ["F", "2i", 0.2151, 0.5408, 0.5961], ["F", "2i", 0.3384, 0.7947, 0.9648], ["F", "2i", 0.3947, 0.032, 0.392]]}}, "values": {"formation_energy_eV_per_atom": -3.287, "energy_above_hull_meV_per_atom": 20, "cohesive_energy_eV_per_atom": 4.61, "band_gap_eV": 7.1, "gap_is_direct": true, "least_direct_gap_eV": 7.1, "density_g_per_cm3": 4.06, "volume_Å3_per_atom": 14.51, "magnetic_order": "none", "dimensions_of_bonding": 3, "is_polar": false, "nearest_neighbours_Å": {"H–F": 1.14, "P–F": 1.61, "Ba–F": 2.53}, "neighbours": {"Ba": "11 F (5 at 2.53 to 2.66 and 6 at 3.02 to 3.29 Å)", "P": "6 F (4 at 1.61 and 2 at 1.62 Å)", "H": "2 F at 1.14 Å (180° apart)", "F1 and F4": "1 P at 1.61 to 1.62 Å and 2 Ba at 3.02 to 3.28 Å", "F2": "1 P at 1.61 Å and 1 Ba at 3.03 Å", "F3": "3 Ba (1 at 2.53, 1 at 2.55 and 1 at 2.56 Å)", "F5": "1 H at 1.14 Å and 2 Ba at 2.65 and 2.66 Å (Ba–F–Ba 138°)"}, "lowest_mixture_of_other_formulas": [{"formula": "Ba(PF6)F", "space_group": "P-1", "share_of_atoms": 0.643, "formation_energy_eV_per_atom": -3.346, "structure_is_by_analogy": true}, {"formula": "BaHF3", "space_group": "P2_1/m", "share_of_atoms": 0.357, "formation_energy_eV_per_atom": -3.236, "structure_is_by_analogy": true}], "energy_above_that_mixture_meV_per_atom": 20}, "notes_on_the_results": {"notes": ["DFT reaches this structure both by itself and after a learned potential has taken the relaxation's first steps. No distortion of lower symmetry was looked for, except any that an order of spins or orbitals brings, so the crystal may be unstable against one.", "Through its 11 F, Ba shares a face with 1 P, edges with 7 Ba, and corners with 3 P. Through its 6 F, P shares faces with 2 Ba, and corners with 6 Ba.", "No moments survive from a start with parallel spins.", "The band gap is direct, at Γ."]}, "run_times": {"relaxation_and_ground_state": ["The learned potential PET-MAD, first guess at the structure, which DFT may not use (14 atoms): 26 s on 4 vCPUs (Intel Xeon).", "r²SCAN single point, 2 runs (14 atoms, spin-polarised): 22 s (48 k-points) and 29 s (60 k-points) on 4 vCPUs (Intel Xeon).", "r²SCAN single point (14 atoms, 192 k-points): 5 s on 16 vCPUs (AMD EPYC).", "r²SCAN relaxation, 3 runs (14 atoms): from 7 s (40 k-points, 6 steps) to 14 s (48 k-points, 6 steps) on 16 vCPUs (Intel Xeon), summing to 29 s.", "r²SCAN single point with band energies (14 atoms, 48 k-points, bands at 176 k-points): 4 s on 16 vCPUs (AMD EPYC).", "r²SCAN single point with band energies (14 atoms, 48 k-points, bands at 8 k-points): 9 s on 4 vCPUs (AMD EPYC).", "Together these used 16 vCPU-minutes."]}}